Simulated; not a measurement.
{"step": "TiCp2* → Ti(Cp)* + (Cp)*", "abbreviations": {"Cp": "cyclopentadienyl, C5H5"}, "face": "C54-TiSi₂(111)", "about": "Part of a network of reactions for the thermal atomic layer deposition of TiSi2 on itself. The slab was cut from the crystal at rev-vdW-DF2's lattice (a = 4.805, b = 8.267, c = 8.541 Å), and is 6.9 Å thick, with its lowest 42% of atoms held and Si outermost. In rev-vdW-DF2 it had the lowest surface energy of 26 endings of 9 low-index faces that aren't polar, each in its smallest cell, at chemical potentials midway between those of the film's equilibria with its two neighbouring solids. In rev-vdW-DF2's tests of this slab with Cl, CO and an adatom, a finer k-mesh than the energies' moved an energy of adsorption by up to 0.01 eV (1.1%), a wider cell (where the site was the same) by 0.006 eV (0.5%), and more held layers by 0.04 eV (3.5%), where the percentages are of those energies' mean size. The film is taken to be this form of the crystal, though it may grow in another, or be amorphous.", "method": "Plane-wave PAW DFT in our DFT code. rev-vdW-DF2 made the structures and vibrations, from starts that learned potentials proposed, and r²SCAN+rVV10, optB88-vdW and RPBE are single points on those structures. optB88-vdW is close kin to rev-vdW-DF2, so their agreement shows little, and RPBE has no dispersion, so it binds large fragments too weakly. A star marks what is adsorbed. Each fragment is alone in its cell on a clean face, where a film that grows is crowded and rough. Energies are electronic, with no zero-point energy unless they say so. The slab is Ti32Si64, with its lowest 40 atoms held, in a cell of 1.82 nm² by 25 Å, with a dipole correction. Its k-mesh is 2×2 shifted for structures and 2×2 shifted for energies, which are extrapolated from a Gaussian smearing of 0.2 eV. Each energy had a search for lower electronic states. rev-vdW-DF2's also tested for a magnet, and the other methods have spin only where it found one. Wavenumbers are with the slab held still, so by the reduced mass the stretch of a bond to one of its atoms is too low, by up to about half where that atom is much the lighter. Reactants and products are each at their lowest found, and apart, from runs that aren't among those timed here. Atoms count as bonded within 1.22 times the sum of their covalent radii plus 0.1 Å, and hollows of different stacking aren't told apart.", "search": "The learned potential PET-MAD began 32 scans, and refined the lowest, which it also tried at 24 other places. Another learned potential climbed from 32 copies of the lowest tops. DFT tried 4 of the lowest paths, and a lower one may exist. Moves between sites and conformers are taken to be faster than the step. One calculator jumped between all these structures, which is the likely cause of any warning on its trajectory's energy.", "known_errors": ["Against 15 barriers of small molecules on Ru, Rh, Ir and NiAl, derived from measurements (three are those of functionals that match molecular beams, one of them RPBE), the mean absolute error was 0.41 eV (46% of the mean size) in rev-vdW-DF2, 0.50 (55%) in r²SCAN+rVV10, 0.35 (39%) in optB88-vdW and 0.16 (18%) in RPBE. On average rev-vdW-DF2 put the 7 from the gas 0.56 eV (77%) too low, the 5 splittings on the surface 0.29 eV (31%) too low and the 3 recombinations 0.28 eV (22%) too high. In rev-vdW-DF2, 29 differences between them of over 0.2 eV (0.87 on average) were 58% off, and 86% had the right sign. So rev-vdW-DF2 missed our pass mark (0.2 eV and 25%, with differences under 50% off and 85% right in sign). RPBE met it. Trends between faces are barely tested. No measured case had a halogen, a precursor or a large ligand, or was on Mo or a silicide.", "In all 26 whole reactions that were checked against tabulated enthalpies (of metal halides, carbonyls and RuO₄), all four methods put the way from the gaseous precursor to the film too far uphill, by a mean 1.6 to 1.9 eV a molecule (47% to 57% of the mean size). Their spread doesn't show this error, and how it's shared among the steps is unknown.", "A random 162 steps were searched again on PET-MAD alone, about three times as hard and from another seed. In rev-vdW-DF2 its top was over 0.1 eV lower (about 14% of a typical barrier) in 24, and that much higher in 11. Only 10 of the lower ones were converged saddles that lead to the products, and those were at most 0.5 eV lower.", "As a test of the program alone, VASP made r²SCAN+rVV10 single points on the same structures for 1099 steps of smaller fragments without spin. Its barriers differed from our DFT code's by a mean 0.004 eV (0.6% of their mean size), and by at most 0.03."], "outcome": "The top is a saddle that was converged on DFT's forces, with a negative curvature along its mode. DFT relaxations from its two sides gave the structures before and after it. Those could stop at 0.05 eV/Å, so either may be a shelf and no true minimum. It's the highest point of a path of several stages, not all of which DFT followed. The reactants are still whole on both sides of this saddle, so it only changes how they're bound. A further search went on from there towards the products, and its top lies 0.12 eV lower in rev-vdW-DF2.", "top_above_the_reactants_eV": {"rev-vdW-DF2": 0.81, "r²SCAN+rVV10": 1.06, "optB88-vdW": 0.84, "RPBE": 1.24, "range": "0.43 eV, 44% of their mean size (0.25 eV without RPBE)"}, "reaction_energy_eV": {"rev-vdW-DF2": -0.81, "r²SCAN+rVV10": -0.59, "optB88-vdW": -0.81, "RPBE": -0.58, "range": "0.23 eV, 33% of their mean size (0.22 eV without RPBE)", "signs": "agree"}, "rates": {"about": "By transition-state theory, at kT/h over the highest in free energy of the top and the two sides, with no tunnelling, diffusion or count of equivalent paths. Where two fragments meet, a constant is per site, and is to be multiplied by both coverages. The adsorbate's atoms vibrate harmonically on a rigid slab, with imaginary modes and those under 50 cm⁻¹ raised to that, which understates the entropy of what is loosely bound.", "°C": [200, 300, 400], "forward": {"rev-vdW-DF2_zero_point_change_to_the_top_eV": -0.05, "rev-vdW-DF2_prefactor_over_the_top_at_300_°C_per_s": "1.7e+12", "log10_rate_constant_per_s": {"rev-vdW-DF2": [4.1, 5.6, 6.6], "r²SCAN+rVV10": [1.5, 3.4, 4.7], "optB88-vdW": [3.8, 5.3, 6.4], "RPBE": [-0.4, 1.8, 3.4], "range": [4.5, 3.8, 3.2], "range_without_RPBE": [2.6, 2.2, 1.9]}}, "backward": {"rev-vdW-DF2_zero_point_change_to_the_top_eV": -0.06, "rev-vdW-DF2_prefactor_over_the_top_at_300_°C_per_s": "3.5e+12", "log10_rate_constant_per_s": {"rev-vdW-DF2": [-4.1, -1.2, 0.9], "r²SCAN+rVV10": [-4.5, -1.5, 0.6], "optB88-vdW": [-4.5, -1.5, 0.6], "RPBE": [-6.2, -2.9, -0.6], "range": [2.1, 1.7, 1.5], "range_without_RPBE": [0.4, 0.3, 0.3]}}}, "in_rev-vdW-DF2": {"apart": {"TiCp2*": "Ti to 1 Si", "Ti(Cp)*": "Ti to 4 Si and 1 Ti", "(Cp)*": "C to 1 Ti (×5)"}, "along_the_path": {"before": {"eV_against_the_top_on_the_structures_mesh": -0.77, "parting_Ti1–C14_Å": 2.31, "bonded": "Ti to 1 Si"}, "top": {"eV_against_the_top_on_the_structures_mesh": 0.0, "parting_Ti1–C14_Å": 2.38, "bonded": "Ti to 2 Si and 1 Ti"}, "after": {"eV_against_the_top_on_the_structures_mesh": -0.28, "parting_Ti1–C14_Å": 2.38, "bonded": "Ti to 3 Si and 1 Ti; C to 1 Si"}}, "at_the_top": {"bonds_to_the_slab_Å": {"Ti1–Si(s)": [2.6, 3.07], "Ti1–Ti(s)": [2.85]}, "own_bonds_Å": {"Ti1–C2": 2.52, "Ti1–C4": 2.38, "C2–C4": 1.44, "C4–C6": 1.42, "C6–C8": 1.41, "C2–C10": 1.4, "C8–C10": 1.42, "Ti1–C12": 2.38, "Ti1–C14": 2.38, "C12–C14": 1.42, "Ti1–C16": 2.4, "C14–C16": 1.42, "Ti1–C18": 2.41, "C16–C18": 1.42, "Ti1–C20": 2.39, "C12–C20": 1.42, "C18–C20": 1.41}, "bader_charge_e": 0.42, "bader_charges_e": {"Ti1": 1.36, "C2": -0.19, "C4": -0.22, "C6": -0.06, "C8": -0.13, "C10": -0.05, "C12": -0.15, "C14": -0.16, "C16": -0.12, "C18": -0.13, "C20": -0.14}, "work_function_eV": {"clean": 4.68, "with_it": 4.21}, "d_band_centre_of_the_bonded_atoms_when_clean_eV": 1.13, "largest_move_of_a_slab_atom_Å": 0.36, "wavenumbers_cm-1": "34i 50 57 81 91 113 122 126 158 168 205 239 291 306 353 567 584 585 589 657 696 743 784 796 808 813 819 824 826 831 870 883 901 990 1000 1006 1021 1042 1058 1063 1066 1121 1131 1231 1253 1334 1343 1362 1371 1403 1419 1427 1433 2996 3106 3112 3118 3121 3132 3137 3138 3148 3153", "structure_Å": "Ti1 0.00 0.00 1.77; C2 -1.02 1.86 3.12; H3 -1.57 1.21 3.80; C4 0.41 1.99 3.00; H5 1.16 1.54 3.63; C6 0.66 3.15 2.21; H7 1.65 3.52 1.95; C8 -0.58 3.74 1.88; H9 -0.71 4.75 1.47; C10 -1.61 2.94 2.43; H11 -2.68 3.13 2.39; C12 -0.17 -2.31 2.35; H13 -0.60 -3.04 1.68; C14 -0.89 -1.56 3.33; H15 -1.96 -1.61 3.50; C16 0.05 -0.77 4.04; H17 -0.18 -0.09 4.86; C18 1.34 -1.01 3.50; H19 2.27 -0.54 3.82; C20 1.20 -1.95 2.46; H21 2.02 -2.34 1.85; Ti(s) -0.19 -0.44 -1.04; Si(s) 2.04 0.45 0.22; Si(s) -2.41 -0.88 0.08"}}, "notes": ["Whatever has over nine atoms other than H is in a wider cell than the rest. Each energy is taken against its own cell's clean slab."], "notes_on_the_results": {"doubts": ["(Cp)* moves an atom of the slab by 1.39 Å, so it doesn't simply lie on the face as that was cut."]}, "run_times": ["a search for a fragment's poses with the learned potential PET-MAD (117 atoms): 695 s on 16 vCPUs (Intel Xeon).", "a search for a step's saddles with the learned potential PET-MAD, 2 runs (117 atoms): 2,292 to 2,399 s each on 16 vCPUs (AMD EPYC).", "rev-vdW-DF2 search for a saddle and its ends in our DFT code, with the learned potential PET-MAD choosing the steps, 3 runs (117 atoms): 947 to 2,399 s each on 16 vCPUs (AMD EPYC).", "rev-vdW-DF2 relaxation of a slab in our DFT code (96 atoms): 48 s on 16 vCPUs (AMD EPYC).", "rev-vdW-DF2 single point on a slab in our DFT code, with a search for lower electronic states, 3 runs (96 to 117 atoms): 31 to 218 s each on 16 vCPUs (AMD EPYC).", "r²SCAN+rVV10 single point on a slab in our DFT code, with a search for lower electronic states, 2 runs (96 to 117 atoms): 117 to 236 s each on 16 vCPUs (AMD EPYC, Intel Xeon).", "optB88-vdW single point on a slab in our DFT code, with a search for lower electronic states, 2 runs (96 to 117 atoms): 30 to 57 s each on 16 vCPUs (AMD EPYC).", "RPBE single point on a slab in our DFT code, with a search for lower electronic states, 2 runs (96 to 117 atoms): 22 to 48 s each on 16 vCPUs (AMD EPYC).", "searches for saddles and their ends with a learned potential, and not DFT (117 atoms): 55 s on one shared H100.", "rev-vdW-DF2 force constants of an adsorbate by finite differences in our DFT code, 4 runs (117 atoms): 628 to 912 s each on 16 vCPUs (AMD EPYC, Intel Xeon)."]}